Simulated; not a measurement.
{"formula": "Rh2Zn11", "space_group": "I-43m", "property": "vacancy", "of": {"defect": "Zn vacancy", "site": ["Zn", "8c", 0.3934, 0.3934, 0.3934], "charge": 0}, "method": {"name": "r²SCAN supercell, relaxed in a fixed cell", "program": "dft", "known_error": "In 25 pure metals the vacancy's energy was 0.3 eV from the measured one on average and up to 1.1 eV off; no alloy or metallic compound was checked, and of magnetic compounds only two oxides, whose O vacancies were 0.3 and 0.9 eV too high."}, "notes": ["It is in a supercell of 104 atoms that repeats every 12.7 Å.", "In the compound the chemical potential of Zn is at most its element's, and wherever it is lower, the vacancy costs less by as much.", "An element's sites are numbered in the order in which the structure lists them."], "structure": {"cell": {"a": 8.987}, "sites": [["Rh", "8c", 0.1725, 0.1725, 0.1725], ["Zn", "8c", 0.3934, 0.3934, 0.3934], ["Zn", "12e", 0.3557, 0, 0], ["Zn", "24g", 0.1906, 0.1906, 0.4583]], "relaxed_in": "r²SCAN", "starting_structure": "a calculated one from the Materials Project"}, "values": {"formation_energy_with_its_atom_put_in_its_element_eV": 1.06, "the_same_with_no_atom_moved_eV": 1.34, "element_as": "hcp Zn (space group P6_3/mmc)", "change_of_net_moment_muB": 0.0}, "ground_state": {"method": "r²SCAN", "program": "dft", "energy_above_hull_meV_per_atom": 0, "magnetic_order": "none"}, "notes_on_the_results": {"notes": ["Of the sites that DFT relaxed, the cheapest is Zn1. The energy with no atom moved is rough, since it adds the gain by relaxing as found on the relaxation's coarser k-points.", "Relaxing moves the nearest atoms: 9 Zn by 0.07 to 0.26 Å inwards; 3 Rh by 0.07 Å outwards.", "The final run's finer k-points raised the vacancy's energy by 0.22 eV, which is included. A learned potential (PET-OMat) gave DFT its first guesses, and found no other low minimum by pushing the atoms around this vacancy. Also relaxed: Zn3, 0.29 eV higher (its largest move is Zn's 0.14 Å); Zn2, 0.32 eV higher (its largest move is Zn's 0.16 Å). That comparison is only on the relaxation's coarser k-points."]}, "run_times": {"this_property": ["The learned potential PET-OMat, relaxations of a supercell with a vacancy (103 atoms, 3 defect positions): 45 s on 16 vCPUs (AMD EPYC).", "r²SCAN relaxation in a fixed cell, 4 runs (16 k-points): from 60 s (103 atoms, 3 steps) to 1.9 min (103 atoms, 4 steps) on 16 vCPUs (Intel Xeon), summing to 5.2 min.", "r²SCAN single point, 11 runs: from 47 s (26 atoms, 500 k-points) to 4.0 min (103 atoms, 5×5×5 k-mesh) on 16 vCPUs (Intel Xeon), summing to 23 min.", "r²SCAN single point (26 atoms, 4×4×4 k-mesh): 20 s on 4 vCPUs (Intel Xeon).", "Together these used 7.7 vCPU-hours.", "Its runs, timed or not, include those on the perfect crystal, but not any shared ones behind its element's energy."]}}